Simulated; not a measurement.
{"formula": "HgZnSe2", "space_group": "Pna2_1", "property": "point defect", "of": {"defect": "Cr on Zn's site"}, "method": {"name": "HSE06 supercell at one k-point, with the atoms held where r²SCAN+rVV10 left them after a search in PBEsol, and corrected for its size", "program": "VASP 6.6.1, with our DFT code for the band gap and the permittivities, and pydefect 0.10.1 for the correction", "known_error": "Twelve levels of V to Ni in five semiconductors, none an oxide or halide, lay 0.2 eV too near the valence band on average and up to 0.75."}, "notes": ["Charges from +4 to −4 were calculated, in a supercell of 48 atoms whose images lie 9.9 Å apart. There, at one mean-value k-point, away from Γ, VASP relaxed 55 defect structures with PBEsol, and then, with r²SCAN+rVV10, the best at each charge that the defect held. A relaxation stops, often at its first step in the second functional, once it is predicted to gain under 4 meV more in the first or 8 meV in the second, and that gain is counted. One that runs out of steps may have up to 50 meV left. The size correction (after Kumagai and Oba) uses a static permittivity of 13.9 to 15.2 by axis.", "Where Cr has a partly filled d or f shell, its levels are less sure, since its structures and spins come from semilocal functionals, and a hybrid too can misplace such a shell.", "Only the nearest neighbours are listed, so longer bonds may be left out.", "The remaining notes are on the crystal's structure and ground state.", "Without spin–orbit coupling, a narrow gap in r²SCAN+rVV10 of a compound of Sb, Te, Hg or Tl can be too wide as well as too narrow."], "caution": "Some of these results are doubtful; see the notes after them.", "structure": {"cell": {"a": 7.162, "b": 8.323, "c": 6.83}, "sites": [["Hg", "4a", 0.0875, 0.1241, 0], ["Zn", "4a", 0.0788, 0.6255, 0.0027], ["Se", "4a", 0.0678, 0.6113, 0.6452], ["Se", "4a", 0.0963, 0.1387, 0.6113]], "relaxed_in": "r²SCAN+rVV10", "starting_structure": "a calculated one from the Alexandria database"}, "values": {"host_band_gap_eV": 1.07, "stable_charges": [1, 0], "transition_levels": [{"charges": "+1/0", "above_valence_band_eV": 0.52, "below_conduction_band_eV": 0.55}]}, "ground_state": {"method": "r²SCAN+rVV10", "program": "our DFT code", "energy_above_hull_meV_per_atom": 20, "magnetic_order": "none"}, "notes_on_the_results": {"notes": ["VASP then ran HSE06 on five of the defect's structures and on the perfect cell, with the atoms held. Those are the states that were stable in r²SCAN or might become so, with any other spin that lay lowest in PBEsol but that neither of the two could hold, and the hybrid hasn't tested any other charge. The valence-band top is the perfect cell's highest level, moved by r²SCAN's step from its k-point to the true top, and the gap of 1.1 eV is HSE06's by our DFT code. These values leave out spin–orbit coupling, which narrows the ground state's gap by 0.10 eV.", "As the Fermi level rises through the gap, the defect's charge goes from +1 to 0. (+1/0) lies 0.52 eV above the valence-band top and 0.55 eV below the conduction-band bottom. No negative state was found to be stable in the gap.", "Counting from the valence-band top, the study from r²SCAN+rVV10's energies, in the same gap, has (+2/+1) at 0.22 eV; (+1/0) at 0.80 eV.", "At a charge of +1, with three unpaired electrons and 88% of the atoms' spin on one Cr, it has 4 Se at 2.43 to 2.45 Å, where Zn had 4 Se at 2.44 Å. At a charge of 0, with four unpaired electrons and 93% of the atoms' spin on one Cr, it has 4 Se at 2.46 to 2.51 Å, where Zn had 4 Se at 2.44 Å.", "In HSE06 some of the charge is in a band at a charge of +4 and −2, so those are left out.", "Another form of this crystal is 3 meV per atom lower, so this one may be unstable to a distortion that this supercell can't hold."]}, "run_times": {"this_property": ["Our DFT code, r²SCAN single point, 2 runs (16 atoms): 31 s (36 k-points) and 46 s (96 k-points) on 4 vCPUs (AMD EPYC).", "Our DFT code, r²SCAN single point with band energies (16 atoms, 72 k-points, bands at 93 k-points): 37 s on 16 vCPUs (AMD EPYC).", "Our DFT code, r²SCAN single point with band energies, 2 runs (16 atoms, bands at 4 k-points): 30 s (54 k-points) and 61 s (72 k-points) on 4 vCPUs (AMD EPYC).", "Our DFT code, HSE06 single point (16 atoms, 54 k-points): 2.6 min on 32 vCPUs (AMD EPYC).", "Our DFT code, r²SCAN DFPT Γ-point phonons, permittivity and Born charges with their ground state (16 atoms, 96 k-points, further k-points of its own for the field's response): 5.2 min on 16 vCPUs (AMD EPYC).", "pydefect, finite-size charge corrections, 62 runs: 1 to 3 s each on 4 vCPUs, summing to 2.2 min.", "Its runs, timed or not, include those on the perfect crystal, and the semilocal search for the defect's structures."]}}